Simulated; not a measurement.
{"formula": "CaCr2F10", "space_group": "C2", "property": "infrared spectrum", "method": {"name": "r²SCAN+U (U = 1 eV on Cr), from the harmonic vibrations at Γ and the Born charges, with those charges from Berry phases, and with the electronic permittivity in HSE06", "program": "dft", "known_error": "In our tests of r²SCAN on 200 measured infrared and Raman lines of 41 crystals, half of the frequencies were within 1.6% and nine in ten within 7%, soft ones worst, but no intensity was compared with a measurement; none of those tests was on a magnet."}, "notes": ["In our tests HSE06's electronic permittivity was 5% below the measured one in MnO, and 7 to 25% below PBEsol+U's in four oxides.", "By symmetry, the optical modes are 17A + 19B, seen in both Raman and infrared spectra.", "Only a few kinds of bond are examined in naming a mode's motion, so it may also stretch others.", "The lines are at their harmonic, transverse frequencies, and a negative one is imaginary. Stability away from Γ wasn't calculated. Intensities are areas, averaged over directions and for a mole of the formula as it's written. A relative one has the largest as 100. Brackets give the direction of the field that is absorbed. Only the main shares of the kinetic energy are given.", "The remaining notes are on the crystal's structure and ground state.", "In our tests on five chlorides and bromides, the gap in r²SCAN with a U was up to 1.5 eV too narrow. We have tested no fluoride, whose gap may be several eV too narrow.", "r²SCAN+U can choose the wrong magnetic order, or give one to a crystal that really has none."], "caution": "Some of these results are doubtful; see the notes after them.", "values": {"infrared_active_lines": 36, "strongest_line_cm-1": null, "as_calculated_for_the_unstable_structure": {"strongest_line_cm-1": 628, "its_intensity_km_per_mol": 1024, "total_intensity_km_per_mol": 5048, "highest_polar_longitudinal_frequency_cm-1": 796, "lines": [{"frequency_cm-1": -37, "symmetry": "B (⊥ b)", "relative_intensity": 0, "raman_active": true, "kinetic_energy": "F 100%"}, {"frequency_cm-1": 18, "symmetry": "B (⊥ b)", "relative_intensity": 0, "raman_active": true, "kinetic_energy": "F 100%"}, {"frequency_cm-1": 48, "symmetry": "A (∥ b)", "relative_intensity": 0, "raman_active": true, "kinetic_energy": "F 100%"}, {"frequency_cm-1": 106, "symmetry": "B (⊥ b)", "relative_intensity": 0, "raman_active": true, "kinetic_energy": "F 77%, Cr 23%"}, {"frequency_cm-1": 126, "symmetry": "A (∥ b)", "relative_intensity": 0, "raman_active": true, "kinetic_energy": "F 78%, Cr 21%"}, {"frequency_cm-1": 145, "symmetry": "A (∥ b)", "relative_intensity": 0, "raman_active": true, "kinetic_energy": "F 95%"}, {"frequency_cm-1": 155, "symmetry": "B (⊥ b)", "relative_intensity": 2, "raman_active": true, "kinetic_energy": "F 65%, Ca 32%"}, {"frequency_cm-1": 164, "symmetry": "A (∥ b)", "relative_intensity": 11, "raman_active": true, "kinetic_energy": "F 86%"}, {"frequency_cm-1": 173, "symmetry": "A (∥ b)", "relative_intensity": 0, "raman_active": true, "kinetic_energy": "F 98%"}, {"frequency_cm-1": 186, "symmetry": "A (∥ b)", "relative_intensity": 20, "raman_active": true, "kinetic_energy": "F 63%, Ca 31%"}, {"frequency_cm-1": 189, "symmetry": "B (⊥ b)", "relative_intensity": 6, "raman_active": true, "kinetic_energy": "F 92%"}, {"frequency_cm-1": 207, "symmetry": "B (⊥ b)", "relative_intensity": 4, "raman_active": true, "kinetic_energy": "F 87%"}, {"frequency_cm-1": 218, "symmetry": "A (∥ b)", "relative_intensity": 3, "raman_active": true, "kinetic_energy": "F 86%"}, {"frequency_cm-1": 232, "symmetry": "B (⊥ b)", "relative_intensity": 6, "raman_active": true, "kinetic_energy": "F 52%, Ca 41%"}, {"frequency_cm-1": 239, "symmetry": "B (⊥ b)", "relative_intensity": 15, "raman_active": true, "kinetic_energy": "Ca 54%, F 44%"}, {"frequency_cm-1": 259, "symmetry": "A (∥ b)", "relative_intensity": 2, "raman_active": true, "kinetic_energy": "F 75%, Ca 20%"}, {"frequency_cm-1": 264, "symmetry": "B (⊥ b)", "relative_intensity": 0, "raman_active": true, "kinetic_energy": "F 69%, Cr 29%"}, {"frequency_cm-1": 268, "symmetry": "A (∥ b)", "relative_intensity": 0, "raman_active": true, "kinetic_energy": "F 65%, Cr 34%"}, {"frequency_cm-1": 278, "symmetry": "B (⊥ b)", "relative_intensity": 1, "raman_active": true, "kinetic_energy": "F 93%"}, {"frequency_cm-1": 308, "symmetry": "A (∥ b)", "relative_intensity": 2, "raman_active": true, "kinetic_energy": "F 96%"}, {"frequency_cm-1": 314, "symmetry": "A (∥ b)", "relative_intensity": 3, "raman_active": true, "kinetic_energy": "F 76%"}, {"frequency_cm-1": 315, "symmetry": "B (⊥ b)", "relative_intensity": 3, "raman_active": true, "kinetic_energy": "F 56%, Cr 27%, Ca 17%"}, {"frequency_cm-1": 319, "symmetry": "B (⊥ b)", "relative_intensity": 2, "raman_active": true, "kinetic_energy": "F 90%"}, {"frequency_cm-1": 322, "symmetry": "B (⊥ b)", "relative_intensity": 39, "raman_active": true, "kinetic_energy": "F 58%, Cr 39%"}, {"frequency_cm-1": 340, "symmetry": "A (∥ b)", "relative_intensity": 3, "raman_active": true, "kinetic_energy": "F 88%"}, {"frequency_cm-1": 477, "symmetry": "A (∥ b)", "relative_intensity": 2, "raman_active": true, "kinetic_energy": "Cr 80%, F 20%", "motion": "stretches Cr–F"}, {"frequency_cm-1": 502, "symmetry": "B (⊥ b)", "relative_intensity": 41, "raman_active": true, "kinetic_energy": "F 95%", "motion": "stretches Cr–F"}, {"frequency_cm-1": 502, "symmetry": "A (∥ b)", "relative_intensity": 3, "raman_active": true, "kinetic_energy": "F 97%", "motion": "stretches Cr–F"}, {"frequency_cm-1": 511, "symmetry": "B (⊥ b)", "relative_intensity": 78, "raman_active": true, "kinetic_energy": "F 89%", "motion": "stretches Cr–F"}, {"frequency_cm-1": 556, "symmetry": "B (⊥ b)", "relative_intensity": 39, "raman_active": true, "kinetic_energy": "F 94%", "motion": "stretches Cr–F"}, {"frequency_cm-1": 617, "symmetry": "B (⊥ b)", "relative_intensity": 2, "raman_active": true, "kinetic_energy": "F 60%, Cr 40%", "motion": "stretches Cr–F"}, {"frequency_cm-1": 628, "symmetry": "A (∥ b)", "relative_intensity": 100, "raman_active": true, "kinetic_energy": "F 59%, Cr 41%", "motion": "stretches Cr–F"}, {"frequency_cm-1": 631, "symmetry": "A (∥ b)", "relative_intensity": 15, "raman_active": true, "kinetic_energy": "F 93%", "motion": "stretches Cr–F"}, {"frequency_cm-1": 650, "symmetry": "B (⊥ b)", "relative_intensity": 30, "raman_active": true, "kinetic_energy": "F 92%", "motion": "stretches Cr–F"}, {"frequency_cm-1": 724, "symmetry": "B (⊥ b)", "relative_intensity": 57, "raman_active": true, "kinetic_energy": "F 73%, Cr 27%", "motion": "stretches Cr–F"}, {"frequency_cm-1": 729, "symmetry": "A (∥ b)", "relative_intensity": 1, "raman_active": true, "kinetic_energy": "F 68%, Cr 32%", "motion": "stretches Cr–F"}]}}, "structure": {"cell": {"a": 8.908, "b": 6.437, "c": 7.423, "beta": 115.53}, "sites": [["Ca", "2a", 0, 0, 0], ["Cr", "4c", 0.0048, 0.4572, 0.2552], ["F", "2a", 0, 0.3811, 0], ["F", "2b", 0, 0.5247, 0.5], ["F", "4c", 0.0124, 0.73, 0.2022], ["F", "4c", 0.0238, 0.1833, 0.7296], ["F", "4c", 0.2188, 0.4362, 0.3683], ["F", "4c", 0.2235, 0.4834, 0.8688]], "relaxed_in": "r²SCAN+U (U = 1 eV on Cr)", "starting_structure": "a calculated one from the Materials Project"}, "ground_state": {"method": "r²SCAN+U", "program": "dft", "energy_above_hull_meV_per_atom": 12, "magnetic_order": "antiferromagnetic"}, "notes_on_the_results": {"notes": ["No line or strength counts as a value, since the structure is unstable.", "The Born charges, as means over directions and each element's atoms, are 2.71 for Ca, 3.97 for Cr and −1.06 for F. A line's dipole needn't follow from the mean Born charges, since their principal values run from −2.89 to −0.34 for F.", "An imaginary frequency means that in r²SCAN+U the crystal would distort along that vibration. Moving the atoms along the vibration at 37i cm⁻¹ would lower the space group to P1."]}, "run_times": {"this_property": ["r²SCAN+U finite-difference Γ-point phonons with their ground state, 2 runs (13 atoms, spin-polarised): 61 min (144 k-points) and 98 min (432 k-points) on 16 vCPUs (AMD EPYC).", "r²SCAN+U single point with Berry-phase polarisation, 40 runs (13 atoms, 245 k-points, spin-polarised): 27 to 45 s each on 16 vCPUs (AMD EPYC), summing to 24 min.", "HSE06 single point (13 atoms, 48 k-points, spin-polarised): 6.3 min on 16 vCPUs (AMD EPYC).", "HSE06 DFPT permittivity and Born charges with their ground state (13 atoms, 48 k-points, further k-points of its own for the field's response, spin-polarised): 5.4 min on 32 vCPUs (AMD EPYC).", "Together these used 53 vCPU-hours."]}}